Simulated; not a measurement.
{"formula": "MnRh3Al4", "space_group": "Pmmm", "property": "magnetic ground state among collinear orders", "method": {"name": "r²SCAN", "program": "dft", "known_error": "On metals of V to Ni other than oxides and halides in our tests, it told rightly whether a magnet has a net moment or is an antiferromagnet in 82 of 96, made strong magnets' net moments 14% too large on average, and gave moments to 13 of 22 that have no magnetic order. Its competing phases and elements may have used any of our builds. Put on one zero, their energies agreed within 0.13 meV per atom in nine of ten, but about one magnetic run in fifty ended in another state."}, "notes": ["The moments are spins alone, and a site's is that within a sphere whose radius is about 0.4 of its atom's shortest bond.", "A label such as Rh1 counts that element's sites, in the structure's order.", "Plain r²SCAN's moments in the antiferromagnetic metals that we tested were about right where the measured ones are large, but 1 to 2 μB too high where those are about 2 μB or less. Plain r²SCAN also gives moments, small or large, to many metals that have no magnetic order."], "caution": "Some of these results are doubtful; see the notes after them.", "structure": {"cell": {"a": 2.992, "b": 4.22, "c": 8.463}, "sites": [["Mn", "1a", 0, 0, 0], ["Rh", "1c", 0, 0, 0.5], ["Rh", "2r", 0, 0.5, 0.2478], ["Al", "1f", 0.5, 0.5, 0], ["Al", "1h", 0.5, 0.5, 0.5], ["Al", "2s", 0.5, 0, 0.254]], "relaxed_in": "r²SCAN", "starting_structure": "a calculated one from the Alexandria database"}, "values": {"magnetic_order": "antiferromagnetic", "kind_of_order_is_decided_in_this_method": true, "net_moment_μB_per_formula_unit": 0.0, "site_moments_μB": {"Mn": [3.14, -3.14], "Rh1": [0.1, -0.1]}, "list_of_orders": [{"order": "the ground state's order (spins opposed in none of the Mn–Mn pairs at 2.99 Å, all at 4.22 Å and none at 8.46 Å)", "energy_meV_per_magnetic_atom": -22}, {"order": "spins opposed in none of the Mn–Mn pairs at 2.99 Å, all at 4.22 Å and all at 8.46 Å", "energy_meV_per_magnetic_atom": -8.3}, {"order": "parallel spins", "energy_meV_per_magnetic_atom": 0}, {"order": "spins opposed in none of the Mn–Mn pairs at 2.99 Å, none at 4.22 Å and all at 8.46 Å", "energy_meV_per_magnetic_atom": 12.1}, {"order": "spins opposed in all of the Mn–Mn pairs at 2.99 Å, none at 4.22 Å and all at 8.46 Å", "energy_meV_per_magnetic_atom": 136}]}, "ground_state": {"method": "r²SCAN", "program": "dft", "energy_above_hull_meV_per_atom": 39}, "notes_on_the_results": {"notes": ["By their coarse meshes of k-points, the list's energies can be several meV off.", "Spins are parallel out to 2.99 Å, and opposed in all of the Mn–Mn pairs at 4.22 Å and in all at 5.17 Å. The spins form alternating (010) layers, 4.2 Å apart.", "This is the lowest state found from 22 collinear starts. The list's distances and energies, per Mn, are from rougher runs with fewer k-points, on one structure close to the final one. With the two compared states relaxed and with the full k-points, this state lies 17.0 meV per Mn below parallel spins. The list leaves out further states, from +39 up."]}}